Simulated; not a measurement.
{"formula": "La6PtAu2N", "space_group": "P2_1/c", "property": "relaxed structure and formation energy", "method": {"name": "r²SCAN", "program": "dft", "known_error": "On alloys and other crystals with few anions or none in our tests, it missed measured formation enthalpies by 0.05 eV per atom and volumes by 1.5% on average. Its competing phases and elements may have used any of our builds. Put on one zero, their energies agreed within 0.13 meV per atom in nine of ten, but about one magnetic run in fifty ended in another state."}, "notes": ["The values with spin–orbit coupling rest on a further run, with no atom moved and the spins started along c. All the others leave it out.", "The hull is built from a list of measured and predicted phases of these elements, in the same method. Most of those were relaxed by a learned potential and then loosely by DFT, which in a few left the potential's cell as it was.", "In our tests the cohesive energies of 22 transition metals missed by 0.4 eV per atom on average, and a compound carries its elements' errors in proportion.", "The states at the Fermi level are averaged over about 0.1 eV.", "A label such as La1 counts that element's sites, in the structure's order.", "The formation energy is relative to double hcp La, fcc Pt, fcc Au and N₂ molecules.", "Our list of phases has no other structure of this formula, so none was compared."], "caution": "Some of these results are doubtful; see the notes after them.", "values": {"formation_energy_eV_per_atom": -0.916, "energy_above_hull_meV_per_atom": 54, "cohesive_energy_eV_per_atom": 5.01, "band_gap_eV": 0.0, "states_at_fermi_level_per_eV_per_atom": 0.76, "unenhanced_sommerfeld_coefficient_mJ_per_K2_per_mol_of_atoms": 1.78, "density_g_per_cm3": 8.39, "volume_Å3_per_atom": 28.44, "magnetic_order": "ferromagnetic", "kind_of_order_is_decided_in_this_method": false, "net_moment_μB_per_formula_unit": 0.43, "formation_energy_with_spin_orbit_eV_per_atom": -0.921, "band_gap_with_spin_orbit_eV": 0.0, "states_at_fermi_level_with_spin_orbit_per_eV_per_atom": 0.78, "dimensions_of_bonding": 3, "is_polar": false, "nearest_neighbours_Å": {"La–N": 2.57, "La–Pt": 2.91, "La–Au": 3.12}, "neighbours": {"La1": "1 N at 2.67 Å, 1 Pt at 2.98 Å, 2 Au at 3.12 Å and 4 La at 3.67 to 3.75 Å", "La2": "1 N at 2.57 Å, 1 Pt at 2.94 Å, 3 Au (1 at 3.12, 1 at 3.13 and 1 at 3.99 Å) and 10 La at 3.61 to 4.23 Å", "La3": "1 N at 2.57 Å, 1 Pt at 2.91 Å, 3 Au (1 at 3.12, 1 at 3.26 and 1 at 3.55 Å) and 10 La at 3.61 to 4.23 Å", "Pt": "6 La (2 at 2.91, 2 at 2.94 and 2 at 2.98 Å) [octahedron]", "Au": "8 La (7 at 3.12 to 3.55 and 1 at 3.99 Å)", "N": "6 La (4 at 2.57 and 2 at 2.67 Å) [NLa₆ octahedron]"}, "lowest_mixture_of_other_formulas": [{"formula": "La3AuN", "space_group": "Pnma", "share_of_atoms": 0.5, "formation_energy_eV_per_atom": -1.03, "structure_is_from": "OQMD"}, {"formula": "La7Pt3", "space_group": "P6_3mc", "share_of_atoms": 0.222, "formation_energy_eV_per_atom": -0.844, "structure_is_from": "the Materials Project"}, {"formula": "LaAu", "space_group": "Cmcm", "share_of_atoms": 0.2, "formation_energy_eV_per_atom": -0.9, "structure_is_from": "the Materials Project"}, {"formula": "La4Pt3", "space_group": "R-3c", "share_of_atoms": 0.078, "formation_energy_eV_per_atom": -1.126, "structure_is_from": "Alexandria"}], "energy_above_that_mixture_meV_per_atom": 54}, "structure": {"cell": {"a": 6.975, "b": 7.657, "c": 12.547, "beta": 121.91}, "sites": [["La", "4e", 0.1366, 0.0327, 0.2682], ["La", "4e", 0.2588, 0.6726, 0.0633], ["La", "4e", 0.3922, 0.2103, 0.0592], ["Pt", "2a", 0, 0, 0], ["Au", "4e", 0.3166, 0.0956, 0.7652], ["N", "2d", 0.5, 0, 0.5]], "relaxed_in": "r²SCAN", "before_relaxation": {"source": "a calculated one from the Alexandria database", "space_group": "P2_1/c", "cell": {"a": 6.906, "b": 7.737, "c": 12.557, "beta": 121.86}, "sites": [["La", "4e", 0.1376, 0.0346, 0.2685], ["La", "4e", 0.251, 0.6699, 0.0605], ["La", "4e", 0.397, 0.2114, 0.0587], ["Pt", "2a", 0, 0, 0], ["Au", "4e", 0.3206, 0.0979, 0.7646], ["N", "2d", 0.5, 0, 0.5]]}}, "notes_on_the_results": {"notes": ["DFT reaches this structure both by itself and after a learned potential has taken the relaxation's first steps. No distortion of lower symmetry was looked for, except any that an order of spins or orbitals brings, so the crystal may be unstable against one.", "The magnetic order is undecided, since a rougher run with opposed spins, which are slight within the atomic spheres, ended near or below parallel spins and wasn't followed up. DFT often gives a metal weak moments that the real one lacks, so this one's may not be real."]}, "run_times": {"relaxation_and_ground_state": ["The learned potential PET-MAD, first guess at the structure, which DFT may not use (20 atoms): 17 s on 4 vCPUs (AMD EPYC).", "r²SCAN single point, 12 runs (20 atoms): from 14 s (60 k-points, light settings) to 3.2 min (168 k-points, spin-polarised) on 16 vCPUs (Intel Xeon), summing to 17 min.", "r²SCAN relaxation, 2 runs (20 atoms): 19 s (36 k-points, 4 steps) and 4.3 min (72 k-points, spin-polarised, 7 steps) on 16 vCPUs (Intel Xeon).", "r²SCAN single point with band energies (20 atoms, 168 k-points, bands at 159 k-points, spin-polarised): 5.8 min on 16 vCPUs (Intel Xeon).", "r²SCAN single point with density of states (20 atoms, 36 k-points, 288-point k-mesh for the density of states, spin-polarised): 92 s on 16 vCPUs (Intel Xeon).", "r²SCAN+SOC single point with density of states (20 atoms, 36 k-points, 288-point k-mesh for the density of states): 5.1 min on 16 vCPUs (AMD EPYC).", "Together these used 9.2 vCPU-hours."]}}